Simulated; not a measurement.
{"formula": "Ca3Pd5Ga2", "space_group": "P4/mbm", "property": "orbital make-up of the electronic states", "method": {"name": "r²SCAN, with Löwdin's projections of the states", "program": "our DFT code", "known_error": "In our tests on 61 crystals, our DFT code and VASP agreed within 0.05 eV on a centre and 1 point on a share nine times in ten, but another choice of orbitals often changes a share by 10 to 60% of itself, and typically moves a centre by 0.1 eV, or by 0.3 for an early metal's d and 0.7 for a metal's p."}, "notes": ["Our DFT code projects the states on free atoms' orbitals, made orthogonal by Löwdin's method, and our own script averages over energy, so counts and shares are approximate.", "A shell's centre is the mean energy of the middle 80% of its filled states, over all its element's atoms, and its marks are the means around their 10% and 90% points. Its count includes its share of the bonds, so a formally empty shell has one too.", "Energies are from the Fermi level, and states are counted down to −12 eV, or −17 for Ga 4s and Ga 4p. A shell may have gaps between its marks, so its centre is a mean and needn't be a level. Weight in a distant band can pull a mark far out, and the centre too.", "Densities of states are of both spins, and are converged to about 5%, except beside narrow peaks and in dips. Those at the Fermi level are averaged over about 0.1 eV, so beside a steep edge they take in its tail.", "The rest of the states lies in shells that aren't named, such as most elements' outer s, or in no orbital, as between the atoms. Most metals' empty p shells aren't projected on, so their neighbours' counts and shares take in part of that weight.", "The empty d shell of Ca is projected on for the shares, and not for the counts.", "The d shell of Ca is wide enough to take in part of the neighbours' states, so its weight at the Fermi level can be too high."], "values": {"filled_shells": {"Pd 4d": {"electrons_per_atom": 9.5, "centre_eV": -3.1, "lower_mark_eV": -4.4, "upper_mark_eV": -2.1}, "Ga 4s": {"electrons_per_atom": 1.3, "centre_eV": -6.79, "lower_mark_eV": -8.6, "upper_mark_eV": -1.2}, "Ga 4p": {"electrons_per_atom": 2.4, "centre_eV": -3.18, "lower_mark_eV": -5.2, "upper_mark_eV": -0.4}}, "states_at_the_fermi_level_per_eV_per_atom": 0.31, "mean_states_per_eV_per_atom_in_ranges_from_the_fermi_level": {"−1.5 to 0 eV": 0.37, "−0.3 to 0 eV": 0.33, "0 to 0.3 eV": 0.41, "0 to 1.5 eV": 0.45}, "shares_at_the_fermi_level_percent": {"Pd 4d": 24, "Ca 3d": 23, "Ga 4p": 23, "Ga 4s": 4, "the rest": 26}, "states_at_the_fermi_level_per_eV_per_atom_of_its_element": {"Ca 3d": 0.24, "Pd 4d": 0.14, "Ga 4s": 0.061, "Ga 4p": 0.35}}, "structure": {"cell": {"a": 10.073, "c": 3.792}, "sites": [["Ca", "2a", 0, 0, 0], ["Ca", "4g", 0.175, 0.675, 0], ["Pd", "2c", 0, 0.5, 0.5], ["Pd", "8j", 0.0706, 0.2209, 0.5], ["Ga", "4g", 0.3789, 0.8789, 0]], "relaxed_in": "r²SCAN", "starting_structure": "a calculated one from the Alexandria database"}, "ground_state": {"method": "r²SCAN", "program": "our DFT code", "energy_above_hull_meV_per_atom": 92, "magnetic_order": "none"}, "notes_on_the_results": {"notes": ["Within 1.5 eV of the Fermi level the density of states, per eV and atom and averaged over about 0.1 eV, is highest (0.56) at +0.75 eV. Within 1.5 eV of the Fermi level it is lowest (0.29) at −1.20 eV."]}, "run_times": {"this_property": ["Our DFT code, r²SCAN single point with density of states, 2 runs (20 atoms, 144 k-points, 833-point k-mesh for the density of states): 88 s to 4.0 min each on 16 vCPUs (Intel Xeon).", "Of these, the runs added for the analysis of the shells (methods run: r²SCAN) used 23 vCPU-minutes.", "Of these, the runs added for the analysis of the Fermi level (methods run: r²SCAN) used 65 vCPU-minutes.", "A calculation may also rest on runs that weren't added for it."]}}